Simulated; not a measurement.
{"formula": "Fr2TlLuF6", "space_group": "Fm-3m", "property": "relaxed structure and formation energy", "method": {"name": "r²SCAN", "program": "our DFT code", "known_error": "On oxides and halides in our tests, it missed measured formation enthalpies by 0.07 eV per atom and volumes by 1% on average."}, "notes": ["A learned potential took the relaxation's first steps, and DFT finished it. No distortion of lower symmetry was looked for, except any that an order of spins or orbitals brings, so the crystal may be unstable against one.", "The values with spin–orbit coupling rest on a further run, with no atom moved. All the others leave it out. In our tests on six compounds, our DFT code and VASP differed by 0.01 eV per atom on average in the coupling's effect on the formation energy.", "The hull is built from a list of measured and predicted phases of these elements, in the same method. Most of those were relaxed by a learned potential and then loosely by DFT, which in a few left the potential's cell as it was.", "Our list of phases has no other structure of this formula, so none was compared.", "Nearly all the compounds of Fr from which the hull is built are copies of like elements' compounds, so a missing competing phase is likelier than usual.", "Francium has no stable isotope, so this crystal is radioactive.", "Without spin–orbit coupling, the gap in r²SCAN of a halide of Tl or Pb is typically about 10% too narrow.", "With spin–orbit coupling a gap in r²SCAN is usually too narrow, so it needn't be nearer the real one than the gap without."], "structure": {"cell": {"a": 9.627}, "sites": [["Fr", "8c", 0.25, 0.25, 0.25], ["Tl", "4a", 0, 0, 0], ["Lu", "4b", 0.5, 0.5, 0.5], ["F", "24e", 0.2789, 0, 0]], "relaxed_in": "r²SCAN", "before_relaxation": {"source": "a guess, made by putting other elements into another crystal's structure, with its cell estimated from like compounds, by learned potentials and a fit to DFT's volumes", "space_group": "Fm-3m", "cell": {"a": 9.679}, "sites": [["Fr", "8c", 0.25, 0.25, 0.25], ["Tl", "4a", 0, 0, 0], ["Lu", "4b", 0.5, 0.5, 0.5], ["F", "24e", 0.2777, 0, 0]]}}, "values": {"formation_energy_eV_per_atom": -3.311, "energy_above_hull_meV_per_atom": 0, "band_gap_eV": 5.18, "gap_is_direct": false, "least_direct_gap_eV": 5.53, "density_g_per_cm3": 6.99, "volume_Å3_per_atom": 22.31, "magnetic_order": "none", "formation_energy_with_spin_orbit_eV_per_atom": -3.29, "band_gap_with_spin_orbit_eV": 4.83, "least_direct_gap_with_spin_orbit_eV": 5.01, "dimensions_of_bonding": 3, "is_polar": false, "nearest_neighbours_Å": {"Lu–F": 2.13, "Tl–F": 2.68, "Fr–F": 3.42}, "neighbours": {"Fr": "12 F at 3.42 Å [FrF₁₂ cuboctahedron]", "Tl": "6 F at 2.68 Å [TlF₆ octahedron]", "Lu": "6 F at 2.13 Å [LuF₆ octahedron]", "F": "1 Lu at 2.13 Å, 1 Tl at 2.68 Å and 4 Fr at 3.42 Å"}, "lowest_mixture_of_other_formulas": [{"formula": "Fr3LuF6", "space_group": "I4/m", "share_of_atoms": 0.667, "formation_energy_eV_per_atom": -3.493, "structure_is_by_analogy": true}, {"formula": "TlF", "space_group": "Pbcm", "share_of_atoms": 0.178, "formation_energy_eV_per_atom": -1.882, "structure_is_from": "the Materials Project"}, {"formula": "TlLu3F10", "space_group": "P6_3mc", "share_of_atoms": 0.156, "formation_energy_eV_per_atom": -4.063, "structure_is_by_analogy": true}], "energy_above_that_mixture_meV_per_atom": -16}, "notes_on_the_results": {"notes": ["Through its 6 F, Tl shares corners with 6 Lu. Through its 6 F, Lu shares corners with 6 Tl. That count leaves out Fr.", "The formation energy is relative to bcc Fr (a calculated form, as the solid has never been made), hcp Tl, hcp Lu (ferromagnetic in r²SCAN, unlike the real metal; the moments lower that metal by about 25 meV per Lu atom) and F₂ molecules.", "The relaxed crystal is itself among the listed phases, one built by analogy with a form of Cs₂TlYF₆.", "No moments survive from a start with parallel spins.", "The band gap is indirect, from L to a point near k = (0.56, 0, 0). The least direct gap lies at L. Here k is in the reciprocal axes of the conventional cell."]}, "run_times": {"relaxation_and_ground_state": ["The learned potential PET-MAD, first guess at the structure, which DFT may not use (10 atoms): 13 s on 4 vCPUs (AMD EPYC).", "Our DFT code, r²SCAN single point, 3 runs (10 atoms): from 14 s (3×3×3 k-mesh) to 36 s (4×4×4 k-mesh, spin-polarised) on 4 vCPUs (Intel Xeon), summing to 73 s.", "Our DFT code, r²SCAN relaxation (10 atoms, 4×4×4 k-mesh, 5 steps): 45 s on 4 vCPUs (Intel Xeon).", "Our DFT code, r²SCAN single point with band energies, 3 runs (10 atoms, 4×4×4 k-mesh): from 12 s (bands at 21 k-points) to 19 s (bands at 6 k-points) on 4 vCPUs (Intel Xeon), summing to 45 s.", "Our DFT code, r²SCAN+SOC single point with band energies (10 atoms, 3×3×3 k-mesh, bands at 9 k-points): 85 s on 4 vCPUs (Intel Xeon).", "Our DFT code, r²SCAN+SOC single point with band energies (10 atoms, 3×3×3 k-mesh, with a search for the band edges over many further k-points): 2.0 min on 16 vCPUs (Intel Xeon).", "Together these used 50 vCPU-minutes."]}}